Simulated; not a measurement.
{"formula": "CuAuSb", "space_group": "F-43m", "property": "orbital make-up of the electronic states", "method": {"name": "r²SCAN, with Löwdin's projections of the states", "program": "our DFT code", "known_error": "In our tests on 61 crystals, our DFT code and VASP agreed within 0.05 eV on a centre and 1 point on a share nine times in ten, but another choice of orbitals often changes a share by 10 to 60% of itself, and typically moves a centre by 0.1 eV, or by 0.3 for an early metal's d and 0.7 for a metal's p."}, "notes": ["Our DFT code projects the states on free atoms' orbitals, made orthogonal by Löwdin's method, and our own script averages over energy, so counts and shares are approximate.", "A shell's centre is the mean energy of the middle 80% of its filled states, over all its element's atoms, and its marks are the means around their 10% and 90% points. Its count includes its share of the bonds, so a formally empty shell has one too.", "Energies are from the Fermi level, and states are counted down to −12 eV, or −17 for Sb 5s and Sb 5p. A shell may have gaps between its marks, so its centre is a mean and needn't be a level. Weight in a distant band can pull a mark far out, and the centre too.", "Densities of states are of both spins, and are converged to about 5%, except beside narrow peaks and in dips. Those at the Fermi level are averaged over about 0.1 eV, so beside a steep edge they take in its tail.", "The rest of the states lies in shells that aren't named, such as most elements' outer s, or in no orbital, as between the atoms. Most metals' empty p shells aren't projected on, so their neighbours' counts and shares take in part of that weight.", "These states are calculated without spin–orbit coupling, which would split Au 5d and Sb 5p."], "structure": {"cell": {"a": 6.154}, "sites": [["Cu", "4a", 0, 0, 0], ["Au", "4c", 0.25, 0.25, 0.25], ["Sb", "4d", 0.75, 0.75, 0.75]], "relaxed_in": "r²SCAN", "starting_structure": "a calculated one from the Alexandria database"}, "values": {"filled_shells": {"Cu 3d": {"electrons_per_atom": 9.7, "centre_eV": -3.4, "lower_mark_eV": -5.0, "upper_mark_eV": -2.3}, "Au 5d": {"electrons_per_atom": 9.7, "centre_eV": -4.65, "lower_mark_eV": -5.8, "upper_mark_eV": -2.6}, "Sb 5s": {"electrons_per_atom": 1.8, "centre_eV": -9.6, "lower_mark_eV": -11.3, "upper_mark_eV": -2.7}, "Sb 5p": {"electrons_per_atom": 3.6, "centre_eV": -3.78, "lower_mark_eV": -6.7, "upper_mark_eV": -0.7}}, "states_at_the_fermi_level_per_eV_per_atom": 0.36, "mean_states_per_eV_per_atom_in_ranges_from_the_fermi_level": {"−1.5 to 0 eV": 0.39, "−0.3 to 0 eV": 0.36, "0 to 0.3 eV": 0.36, "0 to 1.5 eV": 0.33}, "shares_at_the_fermi_level_percent": {"Sb 5p": 53, "Cu 3d": 12, "Au 5d": 11, "Sb 5s": 3, "the rest": 21}, "states_at_the_fermi_level_per_eV_per_atom_of_its_element": {"Cu 3d": 0.12, "Au 5d": 0.12, "Sb 5s": 0.038, "Sb 5p": 0.57}}, "ground_state": {"method": "r²SCAN", "program": "our DFT code", "energy_above_hull_meV_per_atom": 78, "magnetic_order": "none"}, "notes_on_the_results": {"notes": ["Within 1.5 eV of the Fermi level the density of states, per eV and atom and averaged over about 0.1 eV, is highest (0.49) at the lower end of that range. Within 1.5 eV of the Fermi level it is lowest (0.16) at the upper end of that range."]}, "run_times": {"this_property": ["Our DFT code, r²SCAN single point with density of states (3 atoms, 10×10×10 k-mesh, 19×19×19 k-mesh for the density of states): 22 s on 4 vCPUs (Intel Xeon)."]}}